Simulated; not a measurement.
{"formula": "SrAuZn", "space_group": "Pnma", "property": "optical response and colour of a metal", "method": {"name": "r²SCAN", "program": "dft", "known_error": "In our tests on 21 metals, its reflectance near 633 nm missed the measured one by 4 percentage points in the median, but by 19 to 28 in copper, TiN and AuAl₂, and in an earlier test by 38 in VN."}, "notes": ["The spectrum is that of independent particles, without local fields or spin–orbit coupling. The free electrons' damping isn't calculated, but taken as 0.1 eV. The transitions between bands are smeared by 0.1 eV, and their lifetimes, which would smooth peaks and dips, are left out.", "A reflectance is a flat surface's at normal incidence, and the colour is that of its mirror reflection in daylight. They and ε are means over polarisations. The film is free-standing and has that mean ε, and the sunlight is AM1.5G. The sphere is far smaller than the wavelength, and a value for a range is a mean over photon energy. The dip is the lowest clear local minimum from 390 to 750 nm, and its place is only rough.", "r²SCAN puts the filled d bands of Au too high, so any transitions from them begin too low, in a true metal by some tenths of an eV.", "The lowest plasmon is taken as the first energy at which ε₁ rises through zero with an ε₂ under 2, or under 5 if that zero is sharp. The strongest peak of energy loss can lie far higher. Over 8 eV ε₁ often grazes zero, so the plasmon can be many eV wide, and another zero could have counted. Its energy hasn't been tested against measurement."], "structure": {"cell": {"a": 7.72, "b": 4.633, "c": 7.941}, "sites": [["Sr", "4c", 0.0043, 0.25, 0.2025], ["Au", "4c", 0.2985, 0.25, 0.9102], ["Zn", "4c", 0.181, 0.25, 0.581]], "relaxed_in": "r²SCAN", "starting_structure": "a calculated one from the Alexandria database"}, "values": {"unscreened_plasma_energy_of_free_electrons_eV": 4.56, "least_unscreened_plasma_energy_over_polarisations_eV": 3.35, "polarisation_of_plasmon_and_onset": "along b", "lowest_plasmon_eV": 8.36, "interband_onset_eV": null, "reflectance_percent": {"450 nm": 63, "550 nm": 55, "633 nm": 51, "650 nm": 52}, "permittivity_at_633_nm": {"ε1": -2.0, "ε2": 14}, "dip_in_reflectance": {"wavelength_nm": 630, "reflectance_percent": 51}, "interband_ε2": {"0.5 eV": 67, "0.75 eV": 42, "1 eV": 22, "1.25 eV": 14, "1.5 eV": 13, "2 eV": 14, "3 eV": 6.7, "5 eV": 5.6}, "plasmonic_quality_−ε1/ε2_at_633_nm": 0.14, "colour_CIELAB": {"L*": 79, "a*": -1, "b*": -7, "C*": 7}, "sunlight_absorbed_by_an_opaque_piece_percent": 36, "daylight_through_a_10_nm_film_percent": 28, "width_of_hyperbolic_range_eV": 0.0, "absorption_of_a_small_sphere_in_water_um2_per_um3": {"400 to 700 nm": 21, "700 to 1350 nm": 7.7}, "mean_interband_ε2_from_800_to_2500_nm": 28}, "ground_state": {"method": "r²SCAN", "program": "dft", "energy_above_hull_meV_per_atom": 11, "magnetic_order": "none"}, "notes_on_the_results": {"notes": ["The free electrons' plasma energy is 4.56 eV (3.4 along a, 5.5 along b and 4.6 along c). The plasmon is given for light polarised along b, where the crystal conducts best. That polarisation's ε₁ first rises through zero at 4.07 eV, but with an ε₂ of 3.1 that is too damped to count as a plasmon. With such a loss a zero counts only if its width is under a fifth of its energy, and this one's width is 2.43 eV. The lowest zero that is sharp, or has little loss, is the plasmon at 8.36 eV. By axis, the lowest plasmons are: 7.86 eV (a zero at 1.60 eV is too damped) along a, none under 8 eV (a zero at 4.07 eV is too damped) along b and none under 8 eV (a zero at 4.27 eV is too damped) along c.", "Up to 8 eV, the mean ε₂ of the transitions between bands has a local peak of 5.6 at 4.9 eV. For light polarised along b, the ε₂ of the transitions between bands is already over 1 at 0.3 eV, the lowest energy that is looked at, so no onset is given. A clear window, in which it stays under 1 just above the plasmon, is looked for only where the plasmon lies under 5 eV.", "At 633 nm, by axis, ε is 2.3 + 13i along a, −5.3 + 13i along b and −3.0 + 16i along c. Depending on the polarisation, it reflects 44% along a, 56% along b and 54% along c, a contrast of 13 points by the unrounded values.", "Between 0.5 and 5 eV, a small sphere of it in water absorbs with its most prominent peak at 3.76 eV, where its cross-section for each volume is 130 μm² per μm³ and ε is −3.2 + 2.0i for the polarisation that absorbs most. The sphere's plasmon needs ε₁ near −3.5 and a small ε₂.", "From 1.61 eV to 2.20 eV, ε₁ is negative for one polarisation and positive for another, and that is the widest of several such stretches. But to count as hyperbolic it has to be larger in size than ε₂ in both, and no such range is 0.05 eV wide. Within that stretch it comes nearest at 1.96 eV, where ε is 2.3 + 13i along a, −5.3 + 13i along b and −3.0 + 16i along c.", "The remaining notes are on the crystal's structure and ground state.", "The crystal lies 11 meV per atom above another structure of this formula, one from Alexandria in space group P-6m2."]}, "run_times": {"this_property": ["r²SCAN single point with independent-particle optics (12 atoms, 224 k-points, 112-point k-mesh for the optics, 184 bands, k·p interpolation between the k-points): 1.9 min on 4 vCPUs (AMD EPYC)."]}}